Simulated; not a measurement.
{"material": "amorphous Si₈₈H₁₂ at 2.258 g/cm³", "nominal_atomic_percent": {"H": 12.0, "Si": 88.0}, "how_its_cells_were_made": "Learned potentials (NEPs) cooled 6 melts of about 109 atoms (starting temperature 2000 to 2400 K) at 4.6 to 21 K/ps, at the stated density. Of several coolings of each, the amorphous one of lowest energy was annealed by the learned potential PET-MAD. The amorphous ones were 6 from NEP89. VASP, in r²SCAN+rVV10 without spin, then relaxed each glass's atoms at 0 K. Springs hindered gas molecules from forming while it was hot. The density is an input. So fast a quench leaves far more dangling bonds than a real film has, and the composition may really crystallise or unmix.", "cell": "Number 3 of 6. One cell's values scatter about the glass's.", "atoms_in_the_cell": {"H": 14, "Si": 98}, "structure": {"method": "A learned potential's quench, last relaxed in r²SCAN+rVV10 by our DFT code.", "cubic_cell_side_angstrom": 12.671, "positions_angstrom": {"H": [[3.3, 1.51, 9.97], [3.42, 8.53, 10.7], [4.81, 3.87, 12.57], [1.16, 1.78, 10.9], [1.25, 9.41, 10.81], [1.43, 11.5, 9.09], [0.67, 0.65, 8.98], [3.65, 7.46, 1.85], [4.58, 5.51, 10.83], [2.78, 0.62, 11.73], [2.38, 9.96, 12.23], [3.53, 0.27, 8.06], [1.77, 4.15, 9.57], [6.08, 5.47, 12.55]], "Si": [[7.55, 9.53, 8.59], [11.69, 5.27, 2.97], [7.66, 3.09, 11.12], [8.23, 2.64, 1.98], [2.32, 7.63, 6.38], [0.91, 11.54, 5.91], [5.88, 7.66, 5.7], [11.83, 0.41, 6.33], [0.79, 8.62, 7.89], [6.15, 6.9, 3.54], [11.27, 8.64, 7.15], [7.92, 6.57, 10.42], [5.74, 11.1, 2.82], [1.83, 4.52, 12.05], [4.17, 2.69, 9.68], [3.74, 2.28, 5.82], [12.26, 1.25, 2.36], [5.01, 6.92, 1.47], [7.29, 5.47, 8.47], [7.78, 3.28, 8.01], [6.58, 12.26, 12.09], [5.42, 5.91, 7.23], [1.25, 5.73, 2.78], [3.35, 1.25, 3.78], [9.46, 2.88, 9.55], [8.78, 12.01, 0.19], [0.16, 1.67, 8.02], [7.03, 12.66, 9.78], [3.34, 6.46, 8.22], [6.11, 8.63, 0.09], [10.51, 7.31, 3.25], [6.49, 8.38, 10.42], [4.44, 4.54, 1.95], [1.3, 7.63, 1.46], [7.21, 0.99, 4.98], [11.43, 2.35, 0.33], [3.86, 10.23, 4.01], [5.28, 4.01, 5.88], [4.02, 4.22, 11.36], [7.44, 3.16, 5.75], [7.98, 11.88, 6.28], [7.87, 10.07, 2.94], [0.14, 10.31, 4.03], [10.42, 0.55, 11.75], [1.85, 10.65, 7.94], [5.91, 2.69, 2.0], [0.53, 4.63, 6.08], [10.49, 9.4, 10.46], [9.95, 12.25, 7.54], [8.41, 6.2, 3.21], [9.86, 10.08, 8.37], [7.46, 5.15, 12.14], [4.45, 0.28, 6.86], [5.18, 10.73, 0.6], [8.17, 8.44, 1.19], [8.76, 9.92, 5.08], [12.52, 12.14, 11.97], [6.99, 1.74, 0.2], [2.21, 3.98, 1.59], [6.26, 11.43, 7.9], [8.98, 4.8, 5.06], [11.47, 6.43, 12.16], [1.23, 6.88, 9.42], [9.43, 9.87, 12.46], [9.38, 0.57, 9.6], [11.18, 1.73, 4.42], [11.78, 3.34, 9.33], [4.11, 9.05, 5.95], [2.81, 10.78, 0.73], [9.31, 11.86, 2.45], [11.65, 7.96, 1.28], [12.62, 10.08, 11.05], [4.32, 8.29, 9.53], [8.79, 6.25, 6.89], [4.17, 10.11, 8.03], [2.2, 5.89, 4.87], [1.94, 0.19, 0.21], [8.7, 4.81, 1.38], [10.91, 4.6, 0.85], [9.05, 1.19, 3.59], [1.85, 1.71, 2.04], [5.57, 0.76, 3.3], [11.67, 11.63, 2.44], [11.22, 4.03, 4.87], [2.82, 4.13, 8.49], [7.86, 8.35, 6.58], [11.6, 10.16, 0.6], [6.36, 2.18, 9.42], [0.3, 2.93, 11.32], [4.48, 5.26, 4.15], [3.02, 12.12, 5.13], [1.78, 2.87, 6.86], [10.7, 6.61, 8.08], [10.19, 7.09, 10.3], [2.03, 9.59, 2.64], [10.98, 8.99, 4.84], [1.11, 6.71, 11.82], [12.53, 5.3, 8.25]]}}, "density": {"method": "It's an input.", "g_per_cm3": 2.26}, "pressure": {"method": "The static pressure at that density, in r²SCAN+rVV10 by our DFT code.", "known_error": "It was within 1.5 GPa of VASP's in 19 films. It depends on the quench, and isn't a prediction of a deposited film's stress.", "gpa": 2.2}, "thermal_conductivity": {"method": "Calculated by the harmonic theory of Allen and Feldman, in r²SCAN+rVV10 without spin, by our plane-wave PAW DFT code. That relaxed the cell's atoms again at its volume, to 0.003 eV/Å, and found its force constants by perturbation theory, at 500 eV and the k-point (¼, ¼, ¼). They were interpolated to 4×4×4 wavevectors. The long-ranged forces of the Born charges are left out in this cell, where the filled and empty levels at that k-point, which may be a defect's, lie within 0.5 eV, and the levels there are smeared by 0.05 eV. A mode's diffusivity sums its couplings to the others by the heat flux, and we gave that sum's delta function a Gaussian's standard deviation of 1.1 meV, which is four spacings of the lower half of the modes. The modes have Bose–Einstein statistics, and the structure is frozen at every temperature. Anharmonicity, the long free paths of sound waves, any electrons' heat and a film's interfaces are left out.", "known_error": "It failed its check, and can read far too low. For 17 films of silicon nitride, silicon and carbon at room temperature, it gave a median 0.7 of the measured value, and 0.4 to 1.0 for eight in ten. It told them apart no better than one constant does. Hydrogenated silicon came out at a third of the measured value, and a bulk diamond-like carbon at under a tenth. Three carbon films read 0.8 to 1.5 at room temperature, and 0.4 to 0.9 at 100 K.", "cautions": ["Some of these results are doubtful; see the notes after them."], "at_300_k_w_per_m_k": 0.686, "along_x_y_and_z_at_300_k_w_per_m_k": [0.675, 0.673, 0.71], "by_temperature_w_per_m_k": {"100 K": 0.411, "150 K": 0.539, "200 K": 0.613, "250 K": 0.658, "300 K": 0.686, "400 K": 0.717, "500 K": 0.733, "600 K": 0.742}, "notes_on_the_results": {"cautions": ["In this cell, halving or doubling the Gaussian changes the value at 100 K by 13%."]}}, "run_times": ["r²SCAN+rVV10 relaxation, perturbation theory and Allen–Feldman sums in our DFT code (112 atoms): 1,886 s on 16 vCPUs (AMD EPYC)."]}